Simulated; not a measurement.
{"formula": "CsIn2Sn2Cl7", "space_group": "Imm2", "property": "band gap", "method": {"name": "HSE06, without phonons or spin–orbit coupling, but for the values that name the coupling", "program": "dft", "known_error": "In our tests on 31 oxides and halides of Zn, Cd, Ga, In, Ge, Sn or Sb, HSE06's gap was nearly always narrower than the measured one, by 0.55 eV on average."}, "notes": ["The change that spin–orbit coupling makes to the gap is from HSE06 made self-consistent with it.", "If this is a halide perovskite, its gap with the coupling is far too narrow: in our tests by 0.5 eV with germanium, and in static cubic cells by 1.1 to 2.1 with tin and 1.5 with lead.", "Coordinates of k are in the reciprocal axes of the conventional cell."], "values": {"band_gap_eV": 2.24, "gap_type": "direct", "valence_top_at": "zone-boundary point k = (0.5, 0.5, 0.5)", "conduction_bottom_at": "zone-boundary point k = (0.5, 0.5, 0.5)", "least_direct_gap_eV": 2.24, "band_gap_with_spin_orbit_eV": 2.1, "least_direct_gap_with_spin_orbit_eV": 2.1}, "structure": {"cell": {"a": 5.577, "b": 22.961, "c": 6.158}, "sites": [["Cs", "2a", 0, 0, 0], ["In", "4d", 0, 0.2843, 0.4065], ["Sn", "4d", 0, 0.3851, 0.0082], ["Cl", "2b", 0, 0.5, 0.1013], ["Cl", "4d", 0, 0.1142, 0.4983], ["Cl", "4d", 0, 0.2633, 0.8582], ["Cl", "4d", 0, 0.4093, 0.6058]], "relaxed_in": "r²SCAN+rVV10", "starting_structure": "a calculated one from the Alexandria database"}, "ground_state": {"method": "r²SCAN+rVV10", "program": "dft", "energy_above_hull_meV_per_atom": 104, "band_gap_eV": 1.86, "band_gap_with_spin_orbit_eV": 1.73, "magnetic_order": "none"}, "notes_on_the_results": {"notes": ["The valence bands are as high at the zone-boundary point k = (0.5, 0, 0.5), to within 0.01 eV."]}, "run_times": {"this_property": ["HSE06 single point with band energies, 2 runs (12 atoms): 9 s (9 k-points, bands at 2 k-points) and 24 s (25 k-points, bands at 4 k-points) on 16 vCPUs (Intel Xeon).", "HSE06+SOC single point with band energies (12 atoms, 9 k-points, bands at 2 k-points): 87 s on 16 vCPUs (Intel Xeon).", "Together these used 32 vCPU-minutes."]}}